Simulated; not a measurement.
{"formula": "LaCu3Au2", "space_group": "P6/mmm", "property": "optical response and colour of a metal", "method": {"name": "r²SCAN", "program": "dft", "known_error": "In our tests on 21 metals, its reflectance near 633 nm missed the measured one by 4 percentage points in the median, but by 19 to 28 in copper, TiN and AuAl₂, and in an earlier test by 38 in VN."}, "notes": ["The spectrum is that of independent particles, without local fields or spin–orbit coupling. The free electrons' damping isn't calculated, but taken as 0.1 eV. The transitions between bands are smeared by 0.1 eV, and their lifetimes, which would smooth peaks and dips, are left out.", "A reflectance is a flat surface's at normal incidence, and the colour is that of its mirror reflection in daylight. They and ε are means over polarisations. The film is free-standing and has that mean ε, and the sunlight is AM1.5G. The sphere is far smaller than the wavelength, and a value for a range is a mean over photon energy.", "r²SCAN puts the filled d bands of Cu and Au too high, so any transitions from them begin too low, in a true metal by some tenths of an eV. r²SCAN misplaces the f levels of La, so the transitions from or to them are unreliable.", "The lowest plasmon is taken as the first energy at which ε₁ rises through zero with an ε₂ under 2, or under 5 if that zero is sharp. The strongest peak of energy loss can lie far higher. Over 8 eV ε₁ often grazes zero, so the plasmon can be many eV wide, and another zero could have counted. Its energy hasn't been tested against measurement."], "values": {"unscreened_plasma_energy_of_free_electrons_eV": 5.39, "least_unscreened_plasma_energy_over_polarisations_eV": 4.59, "polarisation_of_plasmon_and_onset": "along c", "lowest_plasmon_eV": 8.77, "interband_onset_eV": null, "reflectance_percent": {"450 nm": 48, "550 nm": 51, "633 nm": 55, "650 nm": 58}, "permittivity_at_633_nm": {"ε1": -4.7, "ε2": 9.4}, "interband_ε2": {"0.5 eV": 60, "0.75 eV": 47, "1 eV": 27, "1.25 eV": 17, "1.5 eV": 12, "2 eV": 9.1, "3 eV": 10, "5 eV": 5.8}, "plasmonic_quality_−ε1/ε2_at_633_nm": 0.49, "colour_CIELAB": {"L*": 77, "a*": 2, "b*": 4, "C*": 4}, "sunlight_absorbed_by_an_opaque_piece_percent": 35, "daylight_through_a_10_nm_film_percent": 40, "width_of_hyperbolic_range_eV": 0.0, "absorption_of_a_small_sphere_in_water_um2_per_um3": {"400 to 700 nm": 24, "700 to 1350 nm": 5.6}, "mean_interband_ε2_from_800_to_2500_nm": 31}, "structure": {"cell": {"a": 5.372, "c": 4.297}, "sites": [["La", "1a", 0, 0, 0], ["Cu", "3g", 0.5, 0, 0.5], ["Au", "2c", "1/3", "2/3", 0]], "relaxed_in": "r²SCAN", "starting_structure": "a calculated one from the Alexandria database"}, "ground_state": {"method": "r²SCAN", "program": "dft", "energy_above_hull_meV_per_atom": 84, "magnetic_order": "none"}, "notes_on_the_results": {"notes": ["The free electrons' plasma energy is 5.39 eV (4.6 across c and 6.7 along c). The plasmon is given for light polarised along c, where the crystal conducts best. That polarisation's ε₁ first rises through zero at 3.91 eV, but with an ε₂ of 5.7 that is too damped to count as a plasmon. The lowest zero that is sharp, or has little loss, is the plasmon at 8.77 eV.", "Up to 8 eV, the mean ε₂ of the transitions between bands has a local peak of 9.2 at 4.6 eV. For light polarised along c, the ε₂ of the transitions between bands is already over 1 at 0.3 eV, the lowest energy that is looked at, so no onset is given. A clear window, in which it stays under 1 just above the plasmon, is looked for only where the plasmon lies under 5 eV.", "At 633 nm, by axis, ε is −1.3 + 10i across c and −11 + 7.3i along c. Depending on the polarisation, it reflects 46% across c and 75% along c, a contrast of 29 points.", "Between 0.5 and 5 eV, a small sphere of it in water absorbs with its most prominent peak at 4.15 eV, where its cross-section for each volume is 53 μm² per μm³ and ε is −0.05 + 5.9i for the polarisation that absorbs most. By 5 eV that cross-section has risen further, to 91. The sphere's plasmon needs ε₁ near −3.5 and a small ε₂.", "From 2.04 eV to 3.08 eV, ε₁ is negative for one polarisation and positive for another, and that is the widest of several such stretches. But to count as hyperbolic it has to be larger in size than ε₂ in both, and no such range is 0.05 eV wide. Within that stretch it comes nearest at 2.40 eV, where ε is 2.5 + 12i across c and −6.1 + 6.1i along c."]}, "run_times": {"this_property": ["r²SCAN single point with independent-particle optics (6 atoms, 640 k-points, 99 bands, k·p interpolation between the k-points): 57 s on 4 vCPUs (AMD EPYC)."]}}